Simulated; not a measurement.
{"formula": "La2MgIn3", "space_group": "Fmmm", "property": "Bader charges", "method": {"name": "r²SCAN, with Bader's analysis of the density", "program": "our DFT code", "known_error": "In our tests on over 100 crystals, our DFT code's and VASP's mean charges of an element differed by 0.01 e in the median, and by about 0.3 e at most, in perchlorates, where our DFT code's match a calculation with all the electrons."}, "notes": ["Sites are numbered by element in the order of the structure's list, and are given only where an element's atoms differ by 0.05 e or more.", "A Bader charge is not an oxidation state: in a salt it's usually smaller, and in an alloy it also counts how the atoms share the space.", "Our own script averages the atoms' charges, and gives any maximum of the density on a bond between two like atoms of a non-metal or metalloid to those atoms.", "Electrons between the atoms, as in an electride, count as an atom's unless the density has a maximum there."], "values": {"mean_charges_e": {"La": 1.22, "Mg": 1.21, "In": -1.22}, "charges_of_unlike_sites_e": {"La1": 1.19, "La2": 1.25, "In1": -1.37, "In2": -1.14}, "mean_basin_volumes_Å3": {"La": 26.5, "Mg": 10.6, "In": 35.5}}, "structure": {"cell": {"a": 7.838, "b": 10.018, "c": 17.327}, "sites": [["La", "8f", 0.25, 0.25, 0.25], ["La", "8g", 0.2481, 0, 0], ["Mg", "8i", 0, 0, 0.3325], ["In", "8i", 0, 0, 0.1675], ["In", "16m", 0, 0.249, 0.4161]], "relaxed_in": "r²SCAN", "starting_structure": "a calculated one from the Alexandria database"}, "ground_state": {"method": "r²SCAN", "program": "our DFT code", "energy_above_hull_meV_per_atom": 20, "magnetic_order": "none"}, "run_times": {"this_property": ["Our DFT code, r²SCAN single point with Bader charges (12 atoms, 252 k-points): 16 s on 16 vCPUs (AMD EPYC)."]}}